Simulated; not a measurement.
{"formula": "RaAtBr", "space_group": "Pnma", "property": "electric field gradients and quadrupole couplings", "method": {"name": "r²SCAN+rVV10", "program": "dft", "known_error": "In our tests on 74 crystals, 83 quadrupole couplings of various elements lay typically 10% from the measured ones, and within 25% four times in five, though small ones can be far off."}, "notes": ["The gradients are for atoms at rest. Vzz is the tensor's principal value of largest size. A coupling is the size of eQVzz/h, for the isotope's tabulated quadrupole moment Q (Stone, IAEA, INDC(NDS)-0833, 2021).", "Spin–orbit coupling is left out, which can move the gradients at and beside At. In our tests it moved some heavy elements' by next to nothing, and Bi's in Bi₂Se₃ by over half.", "We haven't compared a gradient at Ra and At with measurement, so the known error doesn't cover it.", "The remaining notes are on the crystal's structure and ground state.", "Nearly all the compounds of At and Ra from which the hull is built are copies of like elements' compounds, so a missing competing phase is likelier than usual.", "Spin–orbit coupling, left out unless a result names it, is strong in At. In our r²SCAN tests it raised four astatides' formation energies by 0.2 eV per At atom, lowered KAtF₄'s by as much, and narrowed the astatides' gaps by up to 0.9 eV.", "The gap in r²SCAN+rVV10 is typically 20 to 30% too narrow, by our tests.", "With spin–orbit coupling a gap in r²SCAN+rVV10 is usually too narrow, so it needn't be nearer the real one than the gap without."], "caution": "Some of these results are doubtful; see the notes after them.", "structure": {"cell": {"a": 9.014, "b": 5.27, "c": 10.327}, "sites": [["Ra", "4c", 0.2246, 0.25, 0.1231], ["At", "4c", 0.4737, 0.25, 0.8292], ["Br", "4c", 0.3552, 0.25, 0.4332]], "relaxed_in": "r²SCAN+rVV10", "starting_structure": "a guess, made by putting other elements into another crystal's structure, with its cell estimated from like compounds, by learned potentials and a fit to DFT's volumes"}, "values": {"sites": {"Ra": {"Vzz_1e21_V_per_m2": 5.83, "asymmetry": 0.92}, "At": {"Vzz_1e21_V_per_m2": -14.6, "asymmetry": 0.1}, "Br": {"Vzz_1e21_V_per_m2": 2.84, "asymmetry": 0.1, "Vzz_axis": "at 52° to its shortest bond (to Ra)", "isotope": "79Br", "quadrupole_coupling_size_MHz": 21.2, "highest_NQR_line_MHz": 10.6}}}, "ground_state": {"method": "r²SCAN+rVV10", "program": "dft", "energy_above_hull_meV_per_atom": 0, "magnetic_order": "none"}, "notes_on_the_results": {"notes": ["Among the atoms of Br, Vzz lies along 2 different directions.", "By Löwdin's projections, Br's p orbital along the axis of Vzz holds 1.80 electrons, and the two across it 1.82 each on average. These counts move charge from anions to cations, so they compare only between sites with like neighbours, and to about 0.03 electron. In our tests an imbalance of under 0.2 electron followed the gradient poorly.", "Where the asymmetry is near 1, Vzz's sign and axis say little."]}, "run_times": {"this_property": ["r²SCAN+rVV10 single point with electric field gradients (12 atoms, 90 k-points): 77 s on 4 vCPUs (Intel Xeon).", "r²SCAN+rVV10 single point (12 atoms, 90 k-points): 74 s on 4 vCPUs (Intel Xeon).", "Together these used 10 vCPU-minutes."]}}